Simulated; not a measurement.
{"reaction": "SnBr4 + H2S → SnBr3(SH) + HBr", "what": "Exchange of Br in tin tetrabromide with H2S, in the gas", "ligands": {"SH": "sulfanyl"}, "about": "Each species is calculated as one uncharged molecule in vacuum, in its lowest form found, whatever its form in a real solid, liquid or vapour. Molecules are chosen to fill series, and some have never been made.", "series": ["Exchange of Br in MBr4 with H2S, in the gas", "Exchange of X in SnX4 with H2S, in the gas", "Exchange of Br in SnBr4 with a co-reactant, in the gas"], "method": {"program": "The DFT code, in Gaussian basis sets, with all electrons and scalar relativity (X2C).", "structures": "Shapes, conformers and spins were searched with the learned potential OrbMol-v2. The lowest few of each spin were then relaxed in PBE0-D3(BJ), which also gave the harmonic vibrations. That used x2c-TZVPPall on C and H, and the energies' basis on other atoms.", "energies": "Single points on those structures, each with a search for lower electronic states, in x2c-TZVPPall (quadruple zeta from K on) with added diffuse functions, and with no counterpoise correction. Open shells are unrestricted, and so is a singlet where that lowers it. Each species has the spin that is lowest in ωB97M-V, which is the main method. ωB97M(2) is a double hybrid.", "CCSD(T)": "On restricted Hartree–Fock orbitals, in x2c-TZVPPall, plus MP2's change on going to x2c-QZVPPall with added diffuse functions. Hf to Hg instead have cc-pwCVTZ-PP and cc-pwCVQZ-PP, with core potentials. The valence is correlated, with any shells just under it, and the rest is frozen. It isn't extrapolated to a complete basis.", "thermal_terms": "An ideal gas at 1 bar, of rigid rotors with PBE0-D3(BJ)'s unscaled harmonic vibrations. The entropy of modes under about 100 cm⁻¹ is damped by Grimme's formula. Only one conformer counts, so entropies and free energies of floppy molecules are rough. All the methods share these terms, and the spin–orbit shift.", "charges_and_bond_orders": "Intrinsic charges and spin populations come from the DFT code's own form of intrinsic atomic orbitals, and bond orders are Wiberg–Mayer indices in similar orbitals.", "spin_orbit_coupling": "Its shift is that of self-consistent two-component PBE0, in a triple-zeta basis with spin–orbit core potentials on heavy atoms. A light degenerate radical has its first-order lowering instead, and a free F, Cl or Br atom has its hydride's shift plus that lowering (an atom's from the DFT code's built-in PBE atom)."}, "check_against_measurements": "This reaction counts as unchecked, as the check had too few cases like it. On 30 measured exchange enthalpies (nearly all the mean, per ligand, of replacing all of a centre's halides, methyls or hydrides with HF or water), ωB97M-V is off by a mean of 5 kJ/mol (11%), and passes the marks that were set beforehand.", "check_of_the_search": "Of 139 random reactions that were searched again, with 2.5 times the effort and other random starts, 0 of 263 species and 2 of 32 saddles came out over 4 kJ/mol lower. The largest fall in a barrier was 41 kJ/mol (13%). The reaction enthalpies moved by a mean of 0.1 kJ/mol (0.04%). That leaves out 1 whose repeat hadn't ended.", "products_less_reactants": {"enthalpy_at_298_K_kJ_per_mol": {"ωB97M-V": 34.3, "PBE0-D3(BJ)": 32.9, "r²SCAN-D4": 34.2, "ωB97M(2)": 35.7, "CCSD(T)": 33.4}, "agreement": "The 5 values agree on its sign. They span 3 kJ/mol, or 8% of ωB97M-V's.", "its_parts_kJ_per_mol": {"ωB97M-V electronic energy": 35.4, "spin–orbit shift": 0.6, "PBE0-D3(BJ) zero-point energy": -2.2, "heating to 298 K": 0.5}, "PBE0-D3(BJ)_entropy_at_298_K_J_per_mol_K": 21, "ωB97M-V_Gibbs_energy_at_1_bar_kJ_per_mol": {"298 K": 28, "500 K": 23, "700 K": 19}, "D3(BJ)_dispersion's_part_of_PBE0's_value_kJ_per_mol": -1.0}, "barrier": {"path": "One step, in the reactant's spin, in which one molecule of the co-reactant binds to the centre, and passes a hydrogen to the leaving ligand's donor atom. No other mechanism was searched, and one may be faster. Any complex of the two reactants isn't calculated here. Where a Lewis acid meets a base such as NH3 or H2O, the barrier from their complex can be higher by 100 kJ/mol or more.", "search": "It's the lowest found in 16 tries with the learned potential OrbMol-v2, refined in PBE0-D3(BJ). It was followed downhill to both sides in PBE0-D3(BJ) too.", "check_against_measurements": "This kind of step is unchecked, as the check had no such case. A check on 9 measured activation energies (of β-hydride elimination from alkyls of B, Al and Ga, and of the decay of SiH4, Si2H6 and GeH4) missed its marks, as only 5 gave a saddle in PBE0. With ωB97M-V added for such saddles, 9 of the same cases give one, and ωB97M-V is off by a mean of 10 kJ/mol (6.3%), and most on Si2H6, whose saddle lies under its products. Its changes between like molecules are 83% off, and too few are clear for a verdict.", "from_the_separate_reactants_to_the_saddle_without_tunnelling": {"enthalpy_at_298_K_kJ_per_mol": {"ωB97M-V": 90.0, "PBE0-D3(BJ)": 65.1, "r²SCAN-D4": 61.8, "ωB97M(2)": 93.1, "CCSD(T)": 90.8}, "agreement": "The 5 values agree on its sign. They span 31 kJ/mol, or 35% of ωB97M-V's.", "its_parts_kJ_per_mol": {"ωB97M-V electronic energy": 95.7, "spin–orbit shift": 0.2, "PBE0-D3(BJ) zero-point energy": -2.3, "heating to 298 K": -3.6}, "PBE0-D3(BJ)_entropy_at_298_K_J_per_mol_K": -136, "ωB97M-V_Gibbs_energy_at_1_bar_kJ_per_mol": {"298 K": 131, "500 K": 159, "700 K": 186}, "D3(BJ)_dispersion's_part_of_PBE0's_value_kJ_per_mol": -15.1}, "saddle_in_PBE0-D3(BJ)": {"imaginary_wavenumber_cm⁻¹": 422, "breaking": [{"bond": "S–H", "length_Å": 1.593, "order": 0.53}, {"bond": "Sn–Br", "length_Å": 2.905, "order": 0.34}], "forming": [{"bond": "Br–H", "length_Å": 1.74, "order": 0.43}, {"bond": "Sn–S", "length_Å": 2.537, "order": 0.63}], "moving_hydrogen's_intrinsic_charge_e": 0.15, "centre's_intrinsic_charge_e": 0.99, "atoms_Å": "Sn 0.000 0.000 0.000; Br -1.200 0.468 -2.090; Br 1.931 -1.282 -0.925; Br -1.724 1.987 1.232; Br -0.841 -1.597 1.655; S 1.473 1.853 0.912; H -0.014 2.313 1.247; H 1.480 2.471 -0.284"}}, "rates": {"method": "Transition-state theory for this one path, with no tunnelling or recrossing, for a free precursor molecule in 100 Pa of the co-reactant. It's capped where the step or its reverse would outrun the collisions of hard spheres 5 Å across. Where the two bind by over about 90 kJ/mol, most of the precursor can be held as their complex, and reacts more slowly than this. It's the forward rate alone, in the high-pressure limit, so a small molecule at a reactor's pressure can be far slower, and a surface far faster. The rates aren't checked against measurements, and an error of 10 kJ/mol changes one 8-fold at 300 °C. The methods share their entropies, whose error can be tenfold too, and isn't in the spread.", "200 °C": {"log10_of_the_rate_per_s": {"ωB97M-V": -7.1, "PBE0-D3(BJ)": -4.4, "r²SCAN-D4": -4.0, "ωB97M(2)": -7.5, "CCSD(T)": -7.2}, "spread_across_methods_in_powers_of_ten": 3.5, "in_ωB97M-V": {"set_by": "the saddle", "ΔH_kJ_per_mol": 91, "log10_of_the_prefactor_of_exp(−ΔH/RT)_per_s": 2.9}}, "300 °C": {"log10_of_the_rate_per_s": {"ωB97M-V": -5.3, "PBE0-D3(BJ)": -3.0, "r²SCAN-D4": -2.7, "ωB97M(2)": -5.6, "CCSD(T)": -5.4}, "spread_across_methods_in_powers_of_ten": 2.9, "in_ωB97M-V": {"set_by": "the saddle", "ΔH_kJ_per_mol": 92, "log10_of_the_prefactor_of_exp(−ΔH/RT)_per_s": 3.1}}, "400 °C": {"log10_of_the_rate_per_s": {"ωB97M-V": -4.0, "PBE0-D3(BJ)": -2.1, "r²SCAN-D4": -1.8, "ωB97M(2)": -4.2, "CCSD(T)": -4.1}, "spread_across_methods_in_powers_of_ten": 2.4, "in_ωB97M-V": {"set_by": "the saddle", "ΔH_kJ_per_mol": 93, "log10_of_the_prefactor_of_exp(−ΔH/RT)_per_s": 3.2}}}, "species": [{"species": "SnBr4", "name": "tin tetrabromide", "formula": "Br4Sn", "spin": "singlet", "starts_relaxed": {"by the learned potential": 16, "by DFT, until clearly higher": 3}, "in_PBE0-D3(BJ)": {"bonds_to_the_centre": [{"ligand": "Br", "count": 4, "distances_Å": {"Sn–Br": 2.445}, "bond_order": 0.88, "relaxed_force_constant_N_per_m": 203, "ligand's_intrinsic_charge_e": -0.26}], "angles_degrees": {"Br–Sn–Br": [109, 110]}, "centre's_charge_e": {"intrinsic": 1.03, "Bader": 1.76}, "dipole_moment_D": 0.01, "highest_filled_level_eV": -8.89, "orbital_gap_eV": 5.48, "zero_point_energy_kJ_per_mol": 8.6, "entropy_at_298_K_J_per_mol_K": 400, "strongest_harmonic_infrared_bands_[cm⁻¹,km/mol]": [[281, 125]], "atoms_Å": "Sn 0.000 0.000 0.000; Br -1.620 -1.107 -1.460; Br 2.194 -0.003 -1.079; Br -0.708 2.305 0.408; Br 0.134 -1.192 2.130"}}, {"species": "H2S", "name": "hydrogen sulfide", "formula": "H2S", "smiles": "S", "spin": "singlet"}, {"species": "SnBr3(SH)", "name": "tribromo(sulfanyl)tin", "formula": "HBr3SSn", "spin": "singlet", "starts_relaxed": {"by the learned potential": 24, "by DFT, until clearly higher": 4}, "in_PBE0-D3(BJ)": {"bonds_to_the_centre": [{"ligand": "Br", "count": 3, "distances_Å": {"Sn–Br": 2.455}, "bond_order": 0.86, "relaxed_force_constant_N_per_m": 195, "ligand's_intrinsic_charge_e": -0.28}, {"ligand": "SH", "count": 1, "distances_Å": {"Sn–S": 2.375}, "bond_order": 0.92, "relaxed_force_constant_N_per_m": 205, "ligand's_intrinsic_charge_e": -0.19}], "angles_degrees": {"Br–Sn–Br": [107, 109, 110], "Br–Sn–S": [107, 112]}, "centre's_charge_e": {"intrinsic": 1.01, "Bader": 1.73}, "dipole_moment_D": 1.19, "highest_filled_level_eV": -8.26, "orbital_gap_eV": 5.18, "zero_point_energy_kJ_per_mol": 30.3, "entropy_at_298_K_J_per_mol_K": 428, "strongest_harmonic_infrared_bands_[cm⁻¹,km/mol]": [[118, 15], [232, 6], [276, 85], [370, 31], [2697, 8]], "atoms_Å": "Sn 0.000 0.000 0.000; Br -0.068 -2.171 -1.144; Br -2.256 0.948 0.076; Br 0.795 -0.420 2.285; S 1.384 1.561 -1.136; H 2.476 0.798 -0.945"}}, {"species": "HBr", "name": "hydrogen bromide", "formula": "HBr", "smiles": "Br", "spin": "singlet"}], "run_times": ["search over shapes, conformers and spins, with the learned potential OrbMol-v2, 4 runs (2 to 6 atoms): 10 to 25 s each on 4 vCPUs (AMD EPYC).", "PBE0-D3(BJ) relaxations and vibrations, in the DFT code (5 atoms): 225 s on 8 vCPUs (AMD EPYC).", "single points in four functionals, with PBE0's charges and bond orders, in the DFT code, 2 runs (5 to 8 atoms): 47 to 191 s each on 8 vCPUs (AMD EPYC).", "PBE0-D3(BJ) relaxations and vibrations, in the DFT code, 3 runs (2 to 6 atoms): 6 to 883 s each on 4 vCPUs (AMD EPYC).", "single points in four functionals, with PBE0's charges and bond orders, in the DFT code, 3 runs (2 to 6 atoms): 10 to 167 s each on 4 vCPUs (AMD EPYC).", "PBE0 single points without and with spin–orbit coupling, in the DFT code, 5 runs (2 to 8 atoms): 3 to 38 s each on 4 vCPUs (AMD EPYC).", "CCSD(T) in a triple-zeta basis, and MP2 in a quadruple-zeta one, in the DFT code, 3 runs (5 to 8 atoms): 59 to 254 s each on 16 vCPUs (AMD EPYC).", "CCSD(T) in a triple-zeta basis, and MP2 in a quadruple-zeta one, in the DFT code, 2 runs (2 to 3 atoms): 3 to 7 s each on 4 vCPUs (AMD EPYC).", "search for the saddle point, with the learned potential OrbMol-v2 (8 atoms): 108 s on 4 vCPUs (AMD EPYC).", "PBE0-D3(BJ) saddle search and vibrations, in the DFT code (8 atoms): 1,543 s on 8 vCPUs (AMD EPYC)."]}